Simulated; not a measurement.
{"formula": "C12H8Cl2N2", "space_group": "P2_1/c", "property": "electric field gradients and quadrupole couplings", "method": {"name": "r²SCAN+rVV10", "program": "dft", "known_error": "In our tests on 74 crystals, 83 quadrupole couplings of various elements lay typically 10% from the measured ones, and within 25% four times in five, though small ones can be far off."}, "notes": ["The gradients are for atoms at rest. Vzz is the tensor's principal value of largest size. A coupling is the size of eQVzz/h, for the isotope's tabulated quadrupole moment Q (Stone, IAEA, INDC(NDS)-0833, 2021). A site's number counts its element's sites in the structure's order.", "Our tests had no ²H, and no ¹⁴N in a molecule. Where water or a CH₃, NH₃ or NH₄ group turns, a measured coupling is an average, and can be far smaller.", "The remaining notes are on the crystal's structure and ground state.", "In a crystal of molecules, the gap in r²SCAN+rVV10 was typically 35 to 45% narrower than by G₀W₀ in our tests."], "structure": {"cell": {"a": 9.725, "b": 4.637, "c": 11.246, "beta": 90.89}, "sites": [["C", "4e", 0.114, 0.1435, 0.3604], ["C", "4e", 0.1287, 0.2368, 0.4785], ["C", "4e", 0.2024, 0.5623, 0.8161], ["C", "4e", 0.2324, 0.1184, 0.5508], ["C", "4e", 0.3066, 0.6725, 0.8893], ["C", "4e", 0.3222, 0.5858, 0.0068], ["H", "4e", 0.0338, 0.2331, 0.3037], ["H", "4e", 0.1917, 0.6346, 0.7247], ["H", "4e", 0.2426, 0.19, 0.6422], ["H", "4e", 0.4034, 0.6757, 0.0623], ["N", "4e", 0.0458, 0.0546, 0.0332], ["Cl", "4e", 0.419, 0.5758, 0.3312]], "relaxed_in": "r²SCAN+rVV10", "starting_structure": "a measured one from the Crystallography Open Database"}, "values": {"sites": {"C1": {"Vzz_1e21_V_per_m2": 3.12, "asymmetry": 0.1}, "C2": {"Vzz_1e21_V_per_m2": -2.34, "asymmetry": 0.59}, "C3": {"Vzz_1e21_V_per_m2": 2.65, "asymmetry": 0.26}, "C4": {"Vzz_1e21_V_per_m2": 3.29, "asymmetry": 0.05}, "C5": {"Vzz_1e21_V_per_m2": -3.66, "asymmetry": 0.56}, "C6": {"Vzz_1e21_V_per_m2": 2.63, "asymmetry": 0.25}, "H1": {"Vzz_1e21_V_per_m2": 2.88, "asymmetry": 0.03, "isotope": "2H", "quadrupole_coupling_size_MHz": 0.199, "highest_NQR_line_MHz": 0.151}, "H2": {"Vzz_1e21_V_per_m2": 2.8, "asymmetry": 0.05, "isotope": "2H", "quadrupole_coupling_size_MHz": 0.193, "highest_NQR_line_MHz": 0.147}, "H3": {"Vzz_1e21_V_per_m2": 2.86, "asymmetry": 0.05, "isotope": "2H", "quadrupole_coupling_size_MHz": 0.197, "highest_NQR_line_MHz": 0.15}, "H4": {"Vzz_1e21_V_per_m2": 2.87, "asymmetry": 0.06, "isotope": "2H", "quadrupole_coupling_size_MHz": 0.198, "highest_NQR_line_MHz": 0.152}, "N": {"Vzz_1e21_V_per_m2": -10.6, "asymmetry": 0.31, "isotope": "14N", "quadrupole_coupling_size_MHz": 5.23, "highest_NQR_line_MHz": 4.33}, "Cl": {"Vzz_1e21_V_per_m2": 34.4, "asymmetry": 0.14, "Vzz_axis": "towards a neighbouring C", "isotope": "35Cl", "quadrupole_coupling_size_MHz": 67.9, "highest_NQR_line_MHz": 34.0}}}, "ground_state": {"method": "r²SCAN+rVV10", "program": "dft", "energy_above_hull_meV_per_atom": 385, "magnetic_order": "none"}, "notes_on_the_results": {"notes": ["Among the atoms of Cl, Vzz lies along 2 different directions.", "By Löwdin's projections, Cl's p orbital along the axis of Vzz holds 1.28 electrons, and the two across it 1.93 each on average. These counts move charge from anions to cations, so they compare only between sites with like neighbours, and to about 0.03 electron. In our tests such counts followed large changes of a gradient, but not always those of about 10%."]}, "run_times": {"this_property": ["r²SCAN+rVV10 single point with electric field gradients (48 atoms, 84 k-points): 18 s on 16 vCPUs (Intel Xeon).", "r²SCAN+rVV10 single point (48 atoms, 84 k-points): 36 s on 16 vCPUs (Intel Xeon).", "Together these used 14 vCPU-minutes."]}}